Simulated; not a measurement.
{"formula": "Mg2NiCu3", "space_group": "R-3m", "property": "surface energy and work function", "of": {"face": "(0 1 -1 2)", "termination": "half a plane of Cu, with Mg at 0.85 Å beneath it as cut"}, "method": {"name": "r²SCAN on a slab", "program": "dft", "known_error": "In our r²SCAN tests, work functions were 0.2 eV too low on average and up to 0.7 (37 faces of 16 crystals), and five elements' mean surface energies within 21% of measurement; compounds' are untested."}, "notes": ["The slab has no spin, so any moment that Ni would take up at the face is left out.", "The surface stress is rough: in our test on one face of a metal, it went from 0.8 to 1.9 N/m with the mesh and the thickness.", "The cut leaves half of one plane on each side, and a face that ends in a whole plane can have very different values.", "The slab is bare and stoichiometric. A learned potential (PET-OMat) chose its cut and starting positions, from which r²SCAN relaxed it. A reconstruction may have been missed, and no other thickness was tried."], "structure": {"cell": {"a": 4.852, "c": 12.1}, "sites": [["Mg", "6c", 0, 0, 0.3728], ["Ni", "3a", 0, 0, 0], ["Cu", "9d", 0.5, 0, 0.5]], "relaxed_in": "r²SCAN", "starting_structure": "a calculated one from the Alexandria database", "slab": {"atoms": 60, "thickness_A": 17.3, "surface_cell": {"a": 4.85, "b": 9.82, "gamma": 90.0}}}, "values": {"surface_energy_J_per_m2": 1.55, "work_function_eV": 4.01, "tensile_surface_stress_averaged_over_directions_N_per_m": 1.1, "outer_atoms_move_out_from_slab_middle_A": {"Cu": -0.14}}, "ground_state": {"method": "r²SCAN", "program": "dft", "energy_above_hull_meV_per_atom": 0, "magnetic_order": "none"}, "notes_on_the_results": {"notes": ["The cut breaks 33.6 Mg–Cu (2.86 to 2.87 Å), 8.4 Cu–Cu (2.43 Å), 8.4 Mg–Mg (2.96 Å), 8.4 Mg–Ni (2.84 Å) and 8.4 Ni–Cu (2.46 Å) bonds per nm², for the two new faces together.", "Another cut of this face gives 1.55 J/m², as the mean of its two sides.", "Another cut of this face gives 1.53 J/m², as the mean of its two sides."]}, "run_times": {"this_property": ["The learned potential PET-OMat, first guess at the structure, which DFT may not use (6 atoms): 9 s on 4 vCPUs (AMD EPYC).", "The learned potential PET-OMat, screening and relaxations of candidate slabs, 4 runs (at most 112 atoms): from 41 s (1 face) to 3.5 min (12 faces) on 16 vCPUs, summing to 5.8 min.", "r²SCAN relaxation in a fixed cell, 8 runs (cell with vacuum): from 20 s (24 atoms, 64 k-points, 4 steps) to 4.6 min (48 atoms, 40 k-points, 4 steps) on 16 vCPUs, summing to 16 min.", "r²SCAN single point, 13 runs: from 20 s (24 atoms, 144 k-points, cell with vacuum) to 5.1 min (60 atoms, 64 k-points, cell with vacuum) on 16 vCPUs, summing to 21 min.", "r²SCAN single point, 3 runs (6 atoms): from 55 s (2,448 k-points) to 87 s (2,508 k-points) on 4 vCPUs (Intel Xeon), summing to 3.8 min.", "Together these used 12 vCPU-hours.", "These runs were for 8 cuts of its faces together."]}}